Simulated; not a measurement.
{"formula": "ScPtSn", "space_group": "P-62c", "property": "surface energy and work function", "of": {"face": "(1 1 -2 2)", "terminations": ["Pt, with Sn at 0.12 Å beneath it as cut", "Pt, with ScPt at 0.40 Å beneath it as cut"]}, "method": {"name": "r²SCAN on a slab", "program": "dft", "known_error": "In our r²SCAN tests, work functions were 0.2 eV too low on average and up to 0.7 (37 faces of 16 crystals), and five elements' mean surface energies within 21% of measurement; compounds' are untested."}, "notes": ["The surface stress is rough: in our test on one face of a metal, it went from 0.8 to 1.9 N/m with the mesh and the thickness.", "The cut breaks 13.4 Sc–Sn (3.07 to 3.25 Å), 10.4 Sc–Pt (2.85 to 3.03 Å), 7.5 Pt–Sn (2.73 to 2.74 Å), 4.5 Sc–Sc (3.69 Å) and 1.5 Pt–Pt (3.12 Å) bonds per nm², for the two new faces together.", "The slab's two sides differ, so its energy and stress are their means, and any pair of numbers is in the order of the terminations.", "The slab is bare and stoichiometric. A learned potential (PET-OMat) chose its cut and starting positions, from which r²SCAN relaxed it, with its middle held. A reconstruction may have been missed, and no other thickness was tried.", "The values leave out spin–orbit coupling.", "The remaining notes are on the crystal's structure and ground state.", "A real form can lie above another if it is made at high pressure or temperature. DFT can also misrank two forms, as r²SCAN puts rutile above anatase, and hcp Co above bcc."], "values": {"mean_surface_energy_J_per_m2": 1.15, "work_function_eV": [4.41, 3.91], "mean_tensile_surface_stress_averaged_over_directions_N_per_m": 1.7, "outer_atoms_move_out_from_slab_middle_A": [{"Pt": -0.17}, {"Pt": -0.45}]}, "structure": {"cell": {"a": 7.414, "c": 7.357}, "sites": [["Sc", "6h", 0.0181, 0.4041, 0.25], ["Pt", "2b", 0, 0, 0.25], ["Pt", "4f", "1/3", "2/3", 0.5377], ["Sn", "6g", 0.7264, 0, 0]], "relaxed_in": "r²SCAN", "starting_structure": "a measured one from the Crystallography Open Database", "slab": {"atoms": 72, "thickness_A": 10.4, "surface_cell": {"a": 10.44, "b": 12.84, "gamma": 90.0}}}, "ground_state": {"method": "r²SCAN", "program": "dft", "energy_above_hull_meV_per_atom": 28, "magnetic_order": "none"}, "notes_on_the_results": {"notes": ["Another cut of this face gives 1.22 J/m², as the mean of its two sides.", "The remaining notes are on the crystal's structure and ground state.", "The crystal lies 28 meV per atom above another structure of this formula, one from OQMD in space group F-43m."]}, "run_times": {"this_property": ["The learned potential PET-OMat, first guess at the structure, which DFT may not use (18 atoms): 8 s on 4 vCPUs (AMD EPYC).", "The learned potential PET-OMat, screening and relaxations of candidate slabs, 3 runs (at most 112 atoms): from 58 s (1 face) to 3.7 min (12 faces) on 16 vCPUs (AMD EPYC), summing to 5.9 min.", "r²SCAN relaxation in a fixed cell, 5 runs (cell with vacuum): from 63 s (36 atoms, 25 k-points, 5 steps) to 10 min (72 atoms, 15 k-points, 9 steps) on 16 vCPUs, summing to 18 min.", "r²SCAN single point, 6 runs: from 30 s (18 atoms, 576 k-points) to 11 min (72 atoms, 40 k-points, cell with vacuum) on 16 vCPUs, summing to 18 min.", "r²SCAN single point, 2 runs (18 atoms): 5.2 min (750 k-points) and 21 min (704 k-points) on 4 vCPUs.", "r²SCAN single point (72 atoms, 30 k-points, cell with vacuum): 10 s on one H100 GPU.", "Together these used 13 vCPU-hours and 10 s of an H100.", "These runs were for 5 cuts of its faces together."]}}